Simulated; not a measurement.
{"formula": "Sc2CoZn", "space_group": "Fm-3m", "property": "optical response and colour of a metal", "method": {"name": "r²SCAN", "program": "dft", "known_error": "In our tests on 21 metals, its reflectance near 633 nm missed the measured one by 4 percentage points in the median, but by 19 to 28 in copper, TiN and AuAl₂, and in an earlier test by 38 in VN."}, "notes": ["The spectrum is that of independent particles, without local fields or spin–orbit coupling. The free electrons' damping isn't calculated, but taken as 0.1 eV. The transitions between bands are smeared by 0.1 eV, and their lifetimes, which would smooth peaks and dips, are left out.", "A reflectance is a flat surface's at normal incidence, and the colour is that of its mirror reflection in daylight. They and ε are means over polarisations. The film is free-standing and has that mean ε, and the sunlight is AM1.5G. The sphere is far smaller than the wavelength, and a value for a range is a mean over photon energy. The dip is the lowest clear local minimum from 390 to 750 nm, and its place is only rough.", "These are the figures of the magnetic order that is given, and can change much with that order. The plasma energy and colour can be far off if the moments are false.", "The lowest plasmon is taken as the first energy at which ε₁ rises through zero with an ε₂ under 2, or under 5 if that zero is sharp. The strongest peak of energy loss can lie far higher. Over 8 eV ε₁ often grazes zero, so the plasmon can be many eV wide, and another zero could have counted. Its energy hasn't been tested against measurement.", "The remaining notes are on the crystal's structure and ground state.", "r²SCAN puts the magnetic metals Cr, Fe and Co too low in energy beside many of their compounds, so one that has been made can seem unstable, most of all where that element is among its competing phases.", "r²SCAN can give a metal moments that are too large, or that the real one lacks, and can choose the wrong order."], "values": {"unscreened_plasma_energy_of_free_electrons_eV": 4.65, "lowest_plasmon_eV": 13.64, "interband_onset_eV": null, "reflectance_percent": {"450 nm": 40, "550 nm": 47, "633 nm": 49, "650 nm": 47}, "permittivity_at_633_nm": {"ε1": 4.4, "ε2": 18}, "dip_in_reflectance": {"wavelength_nm": 740, "reflectance_percent": 37}, "interband_ε2": {"0.5 eV": 45, "0.75 eV": 23, "1 eV": 15, "1.25 eV": 12, "1.5 eV": 8.7, "2 eV": 18, "3 eV": 11, "5 eV": 7.0}, "colour_CIELAB": {"L*": 75, "a*": 0, "b*": 8, "C*": 8}, "sunlight_absorbed_by_an_opaque_piece_percent": 47, "daylight_through_a_10_nm_film_percent": 31, "absorption_of_a_small_sphere_in_water_um2_per_um3": {"400 to 700 nm": 17, "700 to 1350 nm": 9.9}, "mean_interband_ε2_from_800_to_2500_nm": 18}, "structure": {"cell": {"a": 6.495}, "sites": [["Sc", "8c", 0.25, 0.25, 0.25], ["Co", "4a", 0, 0, 0], ["Zn", "4b", 0.5, 0.5, 0.5]], "relaxed_in": "r²SCAN", "starting_structure": "a calculated one from the Alexandria database"}, "ground_state": {"method": "r²SCAN", "program": "dft", "energy_above_hull_meV_per_atom": 48, "magnetic_order": "ferromagnetic"}, "notes_on_the_results": {"notes": ["The mean ε₁ first rises through zero at 1.51 eV, but with an ε₂ of 9.4 that is too damped to count as a plasmon. The lowest zero that is sharp, or has little loss, is the plasmon at 13.64 eV.", "Up to 8 eV, the mean ε₂ of the transitions between bands has local peaks of 18 at 2.0 eV and 14 at 3.3 eV. It is already over 1 at 0.3 eV, the lowest energy that is looked at, so no onset is given. A clear window, in which it stays under 1 just above the plasmon, is looked for only where the plasmon lies under 5 eV.", "Between 0.5 and 5 eV, a small sphere of it in water absorbs with its most prominent peak at 1.43 eV, where its cross-section for each volume is 17 μm² per μm³ and ε is −2.7 + 9.0i. By 5 eV that cross-section has risen further, to 73. The sphere's plasmon needs ε₁ near −3.5 and a small ε₂.", "The remaining notes are on the crystal's structure and ground state.", "The crystal lies 48 meV per atom above another structure of this formula, one from Alexandria in space group P4/mmm."]}, "run_times": {"this_property": ["r²SCAN single point with independent-particle optics (4 atoms, 3,456 k-points, 63 bands, k·p interpolation between the k-points, spin-polarised): 1.7 min on 4 vCPUs (Intel Xeon)."]}}